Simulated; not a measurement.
{"formula": "Rb4Ga2S5", "space_group": "P-1", "property": "spin–orbit splittings at the band edges", "method": {"name": "r²SCAN with spin–orbit coupling", "program": "dft", "known_error": "In our tests on 11 semiconductors with no atom heavier than tellurium, r²SCAN's split-off energies were typically 5% under the measured ones (in Carrier and Wei, arXiv:cond-mat/0403409), while its gaps are usually too narrow, and its spin splittings have had only one test against measurement (Sakano et al., arXiv:1205.3005)."}, "notes": ["The bands, and so the gap, were made self-consistent with spin–orbit coupling, with no atom moved.", "The crystal has an inversion, which with time reversal keeps every level twofold, so no band's spins are split.", "The remaining notes are on the crystal's structure and ground state.", "The gap in r²SCAN+rVV10 is typically 20 to 30% too narrow, by our tests."], "values": {"r²SCAN_gap_without_the_coupling_eV": 3.22, "r²SCAN_gap_with_the_coupling_eV": 3.22, "valence_top_at": "Γ", "conduction_bottom_at": "Γ", "valence_spin_splitting_meV": 0, "valence_spin_splitting_coefficient_α_eV_Å": 0, "conduction_spin_splitting_meV": 0, "conduction_spin_splitting_coefficient_α_eV_Å": 0}, "structure": {"cell": {"a": 7.343, "b": 9.133, "c": 10.433, "alpha": 73.46, "beta": 70, "gamma": 84.22}, "sites": [["Rb", "2i", 0.0025, 0.2864, 0.4099], ["Rb", "2i", 0.046, 0.6848, 0.0455], ["Rb", "2i", 0.2762, 0.9688, 0.1571], ["Rb", "2i", 0.3718, 0.3257, 0.5941], ["Ga", "2i", 0.382, 0.9148, 0.6632], ["Ga", "2i", 0.4653, 0.4898, 0.1582], ["S", "2i", 0.2249, 0.017, 0.8385], ["S", "2i", 0.2467, 0.5999, 0.3104], ["S", "2i", 0.2974, 0.0123, 0.4578], ["S", "2i", 0.3279, 0.6513, 0.7289], ["S", "2i", 0.3433, 0.3497, 0.0529]], "relaxed_in": "r²SCAN+rVV10", "starting_structure": "a guess, made by putting other elements into another crystal's structure, and relaxing or resizing it with learned potentials"}, "ground_state": {"method": "r²SCAN+rVV10", "program": "dft", "energy_above_hull_meV_per_atom": 4, "magnetic_order": "none"}, "notes_on_the_results": {"notes": ["Without the coupling, neither edge is a threefold level that lies clear of the other bands, so no split-off energy is given."]}, "run_times": {"this_property": ["r²SCAN single point (22 atoms, 18 k-points): 17 s on 4 vCPUs (Intel Xeon).", "r²SCAN single point (22 atoms, 72 k-points): 22 s on 16 vCPUs (Intel Xeon).", "r²SCAN single point with band energies, 2 runs (22 atoms, 18 k-points): 8 s (bands at 7 k-points) and 29 s (bands at 76 k-points) on 16 vCPUs (Intel Xeon).", "r²SCAN+SOC single point with band energies (22 atoms, 18 k-points, with a search for the band edges over many further k-points): 30 s on 16 vCPUs (Intel Xeon).", "Together these used 25 vCPU-minutes."]}}